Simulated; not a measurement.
{"formula": "Sr3Rh2P", "space_group": "R-3c", "property": "Bader charges", "method": {"name": "r²SCAN, with Bader's analysis of the density", "program": "our DFT code", "known_error": "In our tests on over 100 crystals, our DFT code's and VASP's mean charges of an element differed by 0.01 e in the median, and by about 0.3 e at most, in perchlorates, where our DFT code's match a calculation with all the electrons."}, "notes": ["A Bader charge is not an oxidation state: in a salt it's usually smaller, and in an alloy it also counts how the atoms share the space.", "Our own script averages the atoms' charges, and gives any maximum of the density on a bond between two like atoms of a non-metal or metalloid to those atoms.", "Electrons between the atoms, as in an electride, count as an atom's unless the density has a maximum there."], "values": {"mean_charges_e": {"Sr": 1.3, "Rh": -1.39, "P": -1.11}, "mean_basin_volumes_Å3": {"Sr": 21.4, "Rh": 33.5, "P": 29.2}}, "structure": {"cell": {"a": 8.872, "c": 14.131}, "sites": [["Sr", "18e", 0.327, 0, 0.25], ["Rh", "12c", 0, 0, 0.1576], ["P", "6b", 0, 0, 0]], "relaxed_in": "r²SCAN", "starting_structure": "a calculated one from the Open Quantum Materials Database"}, "ground_state": {"method": "r²SCAN", "program": "our DFT code", "energy_above_hull_meV_per_atom": 17, "magnetic_order": "none"}, "run_times": {"this_property": ["Our DFT code, r²SCAN single point with Bader charges (12 atoms, 7×7×7 k-mesh): 41 s on 4 vCPUs (Intel Xeon)."]}}